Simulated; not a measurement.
{"formula": "EuRuGe", "space_group": "P4/nmm", "property": "Mössbauer parameters", "of": {"nucleus": "99Ru"}, "method": {"name": "r²SCAN", "program": "dft", "known_error": "In our tests its isomer shifts missed 11 measured ones by 0.06 mm/s on average, of a range of 1.9."}, "notes": ["The parameters are for atoms at rest. Velocities are for the γ ray of 89.4 keV. The coupling is eQVzz, for the excited level's tabulated quadrupole moment Q of +231 mb (Stone, IAEA, INDC(NDS)-0833, 2021).", "The hyperfine field rests on the calculated magnetic order, leaves out its orbital and dipolar parts, which can be as large, and isn't given as a value. In our tests on two oxides, with parallel spins, it was 0.9 and 2.9 times the measured one.", "The isomer shift is against Ru metal, from the density at the nucleus by a straight line that is fitted to the measured shifts of 11 sites. Four of those are complex ions, which we calculated in salts of our own choice. We haven't compared this nucleus's calculated couplings with measured ones.", "Spin–orbit coupling is left out, which can move the gradients at and beside Eu. In our tests it moved some heavy elements' by next to nothing, and Bi's in Bi₂Se₃ by over half.", "The gradients are those of the magnetic state, whose order, uneven filling of the orbitals or slight distortion can give a site a gradient or an asymmetry that the structure's symmetry forbids.", "The remaining notes are on the crystal's structure and ground state.", "r²SCAN puts Eu's filled 4f levels too high, which narrows the gap of a compound of divalent Eu or closes it, and its volume can be 5% too small.", "r²SCAN can choose the wrong magnetic order in a metal."], "values": {"sites": {"Ru": {"isomer_shift_mm_per_s": -0.42, "quadrupole_coupling_mm_per_s": 0.56, "Vzz_1e21_V_per_m2": 7.18, "asymmetry": 0, "Vzz_axis": "along c", "contact_hyperfine_field_T": null}}}, "structure": {"origin_choice": 2, "cell": {"a": 4.34, "c": 6.837}, "sites": [["Eu", "2c", 0.25, 0.25, 0.3183], ["Ru", "2a", 0.75, 0.25, 0], ["Ge", "2c", 0.25, 0.25, 0.8213]], "relaxed_in": "r²SCAN", "starting_structure": "a calculated one from the Open Quantum Materials Database"}, "ground_state": {"method": "r²SCAN", "program": "dft", "energy_above_hull_meV_per_atom": 0, "magnetic_order": "ferromagnetic"}, "notes_on_the_results": {"notes": ["At Ru the calculation gives a contact hyperfine field of −1.9 T, counted as positive along the crystal's net spin moment.", "By Löwdin's projections, Ru's d orbitals hold 7.49 electrons, and dxy + dx²−y² − (dxz + dyz)/2 − dz² is −0.24, with z along the axis of Vzz. These counts move charge from anions to cations, so they compare only between sites with like neighbours, and to about 0.03 electron. A positive imbalance makes Vzz more positive, but uneven p orbitals, which aren't counted, often outweigh it."]}, "run_times": {"this_property": ["r²SCAN single point with electric field gradients, 2 runs (6 atoms, spin-polarised): 40 s (1,440 k-points) and 76 s (3,072 k-points) on 16 vCPUs (Intel Xeon).", "r²SCAN single point (6 atoms, 640 k-points, spin-polarised): 96 s on 4 vCPUs (Intel Xeon).", "Together these used 37 vCPU-minutes."]}}